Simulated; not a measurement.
{"formula": "EuY2Te4", "space_group": "P2/m", "property": "electric field gradients and quadrupole couplings", "method": {"name": "r²SCAN+rVV10", "program": "dft", "known_error": "In our tests on 74 crystals, none a known magnet or with a U, 83 quadrupole couplings lay typically 10% from the measured ones, but small ones can be far off, and in four salts with nearly degenerate d orbitals Fe's Mössbauer splittings were mostly 1.6 to 3 times too large."}, "notes": ["The gradients are for atoms at rest. Vzz is the tensor's principal value of largest size. A coupling is the size of eQVzz/h, for the isotope's tabulated quadrupole moment Q (Stone, IAEA, INDC(NDS)-0833, 2021). A site's number counts its element's sites in the structure's order.", "Spin–orbit coupling is left out, which can move the gradients at and beside Eu and Te. In our tests it moved some heavy elements' by next to nothing, and Bi's in Bi₂Se₃ by over half.", "We haven't compared a gradient at Eu with measurement, so the known error doesn't cover it.", "The gradients are those of the magnetic state, whose order, uneven filling of the orbitals or slight distortion can give a site a gradient or an asymmetry that the structure's symmetry forbids. Where it makes a site's atoms differ, the largest is given. An NQR line leaves out the hyperfine field of that order, which would split it.", "The remaining notes are on the crystal's structure and ground state.", "r²SCAN can make the volume of a compound of divalent Eu 5% too small."], "caution": "Some of these results are doubtful; see the notes after them.", "structure": {"cell": {"a": 7.529, "b": 4.408, "c": 7.816, "beta": 108.11}, "sites": [["Eu", "1a", 0, 0, 0], ["Y", "1f", 0, 0.5, 0.5], ["Y", "1g", 0.5, 0, 0.5], ["Te", "2m", 0.2471, 0, 0.7346], ["Te", "2n", 0.2621, 0.5, 0.2593]], "relaxed_in": "r²SCAN+rVV10", "starting_structure": "a calculated one, made by putting other elements into a structure from the Materials Project or the Crystallography Open Database and relaxing it with the learned potential PET-OMat"}, "values": {"sites": {"Eu": {"Vzz_1e21_V_per_m2": -4.67, "asymmetry": 0.27, "Vzz_axis": "towards a neighbouring Te", "isotope": "151Eu", "quadrupole_coupling_size_MHz": 102, "highest_NQR_line_MHz": 30.2}, "Y1": {"Vzz_1e21_V_per_m2": 2.0, "asymmetry": 0.09}, "Y2": {"Vzz_1e21_V_per_m2": -3.33, "asymmetry": 0.03}, "Te1": {"Vzz_1e21_V_per_m2": -2.12, "asymmetry": 0.91}, "Te2": {"Vzz_1e21_V_per_m2": -4.33, "asymmetry": 0.25}}}, "ground_state": {"method": "r²SCAN+rVV10", "program": "dft", "energy_above_hull_meV_per_atom": 10, "magnetic_order": "ferromagnetic", "kind_of_order_is_decided_in_this_method": false}, "notes_on_the_results": {"notes": ["At Y1, Y2, Te1 and Te2, a coarser mesh of k-points may change the gradient by up to a quarter, or by 0.04 × 10²¹ V/m² where it is small.", "Where the asymmetry is near 1, Vzz's sign and axis say little.", "The remaining notes are on the crystal's structure and ground state.", "Another structure of this formula, one built by analogy with a form of BaY₂Te₄, in space group Pnma, lies 6 meV per atom below the crystal.", "The magnetic order is undecided, since the lowest states are too close to rank with confidence.", "r²SCAN puts europium's filled 4f states too high, which often closes a gap, and then makes its magnetic order unreliable. In that functional the crystal's electrons nearly fill whole bands, so the real one may well be a semiconductor.", "Spin–orbit coupling takes the ground state's density of states at the Fermi level from 0.16 to 0.61 per eV per atom. So large a change may come from a sharp peak, and is then unreliable.", "r²SCAN+rVV10 can choose the wrong magnetic order in a metal."]}, "run_times": {"this_property": ["r²SCAN+rVV10 single point with electric field gradients, 2 runs (7 atoms, spin-polarised): 2.0 min (770 k-points) and 3.4 min (1,620 k-points) on 16 vCPUs (Intel Xeon)."]}}